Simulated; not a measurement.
{"formula": "Cs2Sr(N3)4", "space_group": "Cmcm", "property": "band gap", "method": {"name": "HSE06, without phonons or spin–orbit coupling, but for the values that name the coupling", "program": "dft", "known_error": "In our tests on crystals other than halides to which it gave 4 to 6 eV, HSE06 missed 14 measured band gaps by 0.4 eV on average, nearly always too narrow, and 28 edges of absorption by as much, either way."}, "notes": ["HSE06's band edges were sought on its k-mesh, at points where the ground state's bands lie at or near their edges, and where its own levels pointed to a narrower gap. So a place that symmetry doesn't fix is usually taken from those bands, and is only rough.", "Coordinates of k are in the reciprocal axes of the conventional cell.", "The remaining notes are on the crystal's structure and ground state.", "r²SCAN makes azides too stable beside N₂. So an azide can seem stable though the real one would release energy by giving off N₂."], "values": {"band_gap_eV": 5.21, "gap_type": "indirect, but nearly direct", "valence_top_at": "zone-boundary point k = (0, 1, 0)", "conduction_bottom_at": "near k = (0.6, 0, 0)", "least_direct_gap_eV": 5.22, "least_direct_gap_at": "near k = (0.6, 0, 0)", "band_gap_with_spin_orbit_eV": 5.21}, "structure": {"cell": {"a": 12.711, "b": 14.549, "c": 11.787}, "sites": [["Cs", "8f", 0, 0.1183, 0.0823], ["Cs", "8g", 0.2446, 0.3802, 0.25], ["Sr", "8f", 0, 0.3654, 0.5788], ["N", "4c", 0, 0.3344, 0.25], ["N", "4c", 0, 0.7697, 0.25], ["N", "4c", 0, 0.8506, 0.25], ["N", "4c", 0, 0.9315, 0.25], ["N", "8d", 0.25, 0.25, 0], ["N", "8e", 0.194, 0, 0], ["N", "8e", 0.2858, 0, 0], ["N", "8e", 0.3787, 0, 0], ["N", "8f", 0, 0.3345, 0.1503], ["N", "8g", 0.1344, 0.591, 0.25], ["N", "8g", 0.1956, 0.1547, 0.25], ["N", "8g", 0.22, 0.6233, 0.25], ["N", "16h", 0.1649, 0.2583, 0.5372]], "relaxed_in": "r²SCAN", "starting_structure": "a calculated one from the Materials Project"}, "ground_state": {"method": "r²SCAN", "program": "dft", "energy_above_hull_meV_per_atom": 30, "band_gap_eV": 4.37, "magnetic_order": "none"}, "notes_on_the_results": {"notes": ["At their nearest, the two edges' k-points lie 0.20 Å⁻¹ apart.", "Spin–orbit coupling doesn't change the gap in r²SCAN on this structure, and so is taken not to change HSE06's."]}, "run_times": {"this_property": ["HSE06 single point with band energies (60 atoms, 4 k-points, bands at 4 k-points): 33 s on 32 vCPUs (AMD EPYC).", "r²SCAN+SOC single point with band energies (60 atoms, 8 k-points, with a search for the band edges over many further k-points): 79 s on 16 vCPUs (AMD EPYC).", "Together these used 39 vCPU-minutes.", "Of these, the runs added for a study of the band edges with spin–orbit coupling (methods run: r²SCAN+SOC) used 21 vCPU-minutes.", "A calculation may also rest on runs that weren't added for it."]}}